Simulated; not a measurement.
{"formula": "Cs2Ti5O11", "space_group": "C2/m", "property": "orbital make-up of the electronic states", "method": {"name": "r²SCAN, with Löwdin's projections of the states", "program": "our DFT code", "known_error": "In our tests on 61 crystals, our DFT code and VASP agreed within 0.05 eV on a centre and 1 point on a share nine times in ten, but another choice of orbitals often changes a share by 10 to 60% of itself, and typically moves a centre by 0.1 eV, or by 0.3 for an early metal's d and 0.7 for a metal's p."}, "notes": ["Our DFT code projects the states on free atoms' orbitals, made orthogonal by Löwdin's method, and our own script averages over energy, so counts and shares are approximate.", "A shell's centre is the mean energy of the middle 80% of its filled states, over all its element's atoms, and its marks are the means around their 10% and 90% points. Its count includes its share of the bonds, so a formally empty shell has one too.", "What a shell has below the lowest energy that is counted, as in the 2s bands of N, O and F, is left out, so its count can be short.", "Energies are from the valence-band top, and states are counted down to −12 eV, or −17 for Cs 5p. A shell may have gaps between its marks, so its centre is a mean and needn't be a level. Weight in a distant band can pull a mark far out, and the centre too.", "The shares of the highest filled and the lowest empty state are means over any states that are degenerate with them. Those within 0.3 eV can differ, since a flatter band nearby can outweigh that state.", "The rest of the states lies in shells that aren't named, such as most elements' outer s, or in no orbital, as between the atoms. Most metals' empty p shells aren't projected on, so their neighbours' counts and shares take in part of that weight.", "The empty d shell of Cs isn't projected on, so the other atoms' shares take in part of that weight.", "These states are calculated without spin–orbit coupling, which would split Cs 5p.", "The remaining notes are on the crystal's structure and ground state.", "In a wide-gap oxide of Ti, V, Nb, Ta, Mo or W, the gap in r²SCAN is typically 0 to 15% below the measured edge of absorption, by our tests."], "structure": {"cell": {"a": 22.633, "b": 3.804, "c": 14.943, "beta": 118.55}, "sites": [["Cs", "4i", 0.0223, 0, 0.3344], ["Cs", "4i", 0.0915, 0, 0.0265], ["Ti", "4i", 0.2478, 0, 0.8637], ["Ti", "4i", 0.2805, 0, 0.6839], ["Ti", "4i", 0.3086, 0, 0.506], ["Ti", "4i", 0.3388, 0, 0.3298], ["Ti", "4i", 0.3655, 0, 0.1443], ["O", "4i", 0.1595, 0, 0.8598], ["O", "4i", 0.1888, 0, 0.6893], ["O", "4i", 0.2167, 0, 0.5168], ["O", "4i", 0.2448, 0, 0.346], ["O", "4i", 0.2717, 0, 0.1709], ["O", "4i", 0.3074, 0, 0.9927], ["O", "4i", 0.3188, 0, 0.8184], ["O", "4i", 0.3486, 0, 0.6458], ["O", "4i", 0.3768, 0, 0.4744], ["O", "4i", 0.4044, 0, 0.2992], ["O", "4i", 0.4415, 0, 0.1464]], "relaxed_in": "r²SCAN", "starting_structure": "a calculated one from the Materials Cloud three-dimensional crystals database, as copied in the data set Massive Atomic Diversity"}, "values": {"filled_shells": {"Cs 5p": {"electrons_per_atom": 5.9, "centre_eV": -6.35, "lower_mark_eV": -7.0, "upper_mark_eV": -5.4}, "Ti 3d": {"electrons_per_atom": 2.0, "centre_eV": -2.68, "lower_mark_eV": -4.2, "upper_mark_eV": -0.9}, "O 2p": {"electrons_per_atom": 4.9, "centre_eV": -1.94, "lower_mark_eV": -3.9, "upper_mark_eV": -0.4}}, "shares_within_0.3_eV_of_the_valence_band_top_percent": {"O 2p": 92, "Ti 3d": 6, "the rest": 2}, "shares_within_0.3_eV_of_the_conduction_band_bottom_percent": {"Ti 3d": 91, "O 2p": 6, "the rest": 2}, "shares_of_the_highest_filled_state_percent": {"O 2p": 91, "Ti 3d": 7, "the rest": 2}, "shares_of_the_lowest_empty_state_percent": {"Ti 3d": 98, "O 2p": 2}}, "ground_state": {"method": "r²SCAN", "program": "our DFT code", "energy_above_hull_meV_per_atom": 0, "magnetic_order": "none"}, "notes_on_the_results": {"notes": ["The highest energy at which Cs 5p holds most of the states is −5.51 eV, and the next band begins 0.65 eV above that."]}, "run_times": {"this_property": ["Our DFT code, r²SCAN single point with density of states (36 atoms, 7×7×7 k-mesh, 15×15×15 k-mesh for the density of states): 13 min on 16 vCPUs (AMD EPYC)."]}}